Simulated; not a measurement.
{"formula": "NiPt3Ge", "space_group": "Pnma", "property": "magnetic ground state among collinear orders", "method": {"name": "r²SCAN", "program": "dft", "known_error": "On metals of V to Ni other than oxides and halides in our tests, it told rightly whether a magnet has a net moment or is an antiferromagnet in 82 of 96, made strong magnets' net moments 14% too large on average, and gave moments to 13 of 22 that have no magnetic order. Its competing phases and elements may have used any of our builds. Put on one zero, their energies agreed within 0.13 meV per atom in nine of ten, but about one magnetic run in fifty ended in another state."}, "notes": ["The moments are spins alone, and a site's is that within a sphere whose radius is about 0.4 of its atom's shortest bond.", "A label such as Pt1 counts that element's sites, in the structure's order.", "The values with spin–orbit coupling rest on a further run, with no atom moved and the spins started along c. All the others leave it out.", "Plain r²SCAN's moments in the antiferromagnetic metals that we tested were about right where the measured ones are large, but 1 to 2 μB too high where those are about 2 μB or less. Plain r²SCAN also gives moments, small or large, to many metals that have no magnetic order."], "caution": "Some of these results are doubtful; see the notes after them.", "structure": {"cell": {"a": 5.331, "b": 3.919, "c": 13.847}, "sites": [["Ni", "4c", 0.1215, 0.25, 0.0419], ["Pt", "4c", 0.0938, 0.25, 0.8541], ["Pt", "4c", 0.1359, 0.25, 0.4469], ["Pt", "4c", 0.2431, 0.25, 0.2246], ["Ge", "4c", 0.1019, 0.25, 0.631]], "relaxed_in": "r²SCAN", "starting_structure": "a calculated one from the Alexandria database"}, "values": {"magnetic_order": "antiferromagnetic", "kind_of_order_is_decided_in_this_method": true, "net_moment_μB_per_formula_unit": 0.0, "site_moments_μB": {"Ni": [0.87, -0.87], "Pt1": [0.12, -0.12], "Pt2": [0.07, -0.07], "Pt3": [0.07, -0.07, 0.03, -0.03]}, "with_spin_orbit": {"sizes_of_spin_moments_μB": {"Ni": 0.82}}, "without_it_on_the_same_k_points": {"sizes_of_spin_moments_μB": {"Ni": 0.87}}, "list_of_orders": [{"order": "the ground state's order (spins opposed in none of the Ni–Ni pairs at 2.62 Å, all at 4.64 Å and half at 6.36 Å)", "energy_meV_per_magnetic_atom": -5.5}, {"order": "spins opposed in half of the Ni–Ni pairs at 2.62 Å, half at 4.64 Å and none at 6.36 Å", "energy_meV_per_magnetic_atom": -3.7}, {"order": "spins opposed in half of the Ni–Ni pairs at 2.62 Å, half at 4.64 Å and half at 6.36 Å", "energy_meV_per_magnetic_atom": -1.3}, {"order": "parallel spins", "energy_meV_per_magnetic_atom": 0}, {"order": "spins opposed in all of the Ni–Ni pairs at 2.62 Å, none at 4.64 Å and half at 6.36 Å", "energy_meV_per_magnetic_atom": 4.6}]}, "ground_state": {"method": "r²SCAN", "program": "dft", "energy_above_hull_meV_per_atom": 63}, "notes_on_the_results": {"notes": ["By their coarse meshes of k-points, the list's energies can be several meV off.", "Spins are parallel out to 3.92 Å, and opposed in all of the Ni–Ni pairs at 4.63 Å and in all at 5.33 Å.", "This is the lowest state found from 11 collinear starts. The list's distances and energies, per Ni, are from rougher runs with fewer k-points, on the structure relaxed from parallel spins. With the two compared states relaxed and with the full k-points, this state lies 6.7 meV per Ni below parallel spins. The list leaves out further states, from +1.1 up."]}}